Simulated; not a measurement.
{"formula": "SrNbF6", "space_group": "C2", "property": "Bader charges", "method": {"name": "r²SCAN, with Bader's analysis of the density", "program": "our DFT code", "known_error": "In our tests on over 100 crystals, our DFT code's and VASP's mean charges of an element differed by 0.01 e in the median, and by about 0.3 e at most, in perchlorates, where our DFT code's match a calculation with all the electrons."}, "notes": ["A Bader charge is not an oxidation state: in a salt it's usually smaller, and in an alloy it also counts how the atoms share the space.", "Our own script averages the atoms' charges, and gives any maximum of the density on a bond between two like atoms of a non-metal or metalloid to those atoms.", "The remaining notes are on the crystal's structure and ground state.", "r²SCAN can choose the wrong magnetic order, or give one to a crystal that really has none."], "caution": "The crystal's structure or ground state is in some doubt; see the notes after the results.", "values": {"mean_charges_e": {"Sr": 1.77, "Nb": 2.74, "F": -0.75}, "mean_basin_volumes_Å3": {"Sr": 17.8, "Nb": 10.5, "F": 17.2}}, "structure": {"cell": {"a": 4.993, "b": 10.192, "c": 5.372, "beta": 91.53}, "sites": [["Sr", "2a", 0, 0, 0], ["Nb", "2b", 0, 0.6788, 0.5], ["F", "4c", 0.1165, 0.8212, 0.2769], ["F", "4c", 0.1237, 0.5368, 0.2714], ["F", "4c", 0.1756, 0.1671, 0.2839]], "relaxed_in": "r²SCAN", "starting_structure": "a calculated one from the Alexandria database"}, "ground_state": {"method": "r²SCAN", "program": "our DFT code", "energy_above_hull_meV_per_atom": 66, "magnetic_order": "antiferromagnetic", "kind_of_order_is_decided_in_this_method": false}, "notes_on_the_results": {"notes": ["The basins leave out 4% of the cell, where the density is under 0.001 electrons per bohr³.", "The remaining notes are on the crystal's structure and ground state.", "The crystal's relaxation began in space group P312 with 8 atoms in the primitive cell, and didn't keep that symmetry.", "The magnetic order is undecided, since the lowest states are too close to rank with confidence.", "The gap depends on the order: in r²SCAN and on the same k-points, another state, with a net moment of 1.0 μB per formula unit, has a gap that is 0.10 eV narrower.", "Without a U, the gap in r²SCAN of a compound with moments on an open d shell can be several times too narrow."]}, "run_times": {"this_property": ["Our DFT code, r²SCAN single point with Bader charges (32 atoms, 96 k-points, spin-polarised): 2.3 min on 16 vCPUs (AMD EPYC)."]}}